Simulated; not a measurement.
{"formula": "Ag3Sn", "space_group": "Pmmn", "property": "electron–phonon coupling and superconductivity", "method": {"name": "Harmonic phonons and their coupling to the electrons by linear response in PBEsol, with spin–orbit coupling, and then the isotropic Eliashberg equations, with an assumed μ* of 0.13, the conventional value (arXiv:cond-mat/9604124), which we take at the phonons' root mean square energy", "program": "dft", "known_error": "In our tests on 11 heavy superconductors it gave 0.4 to 3.4 times the measured transition temperatures, and typically 0.8 times."}, "notes": ["The mesh of phonons stands for a supercell 11 Å wide. The electrons' smearing of 0.4 eV, with which the phonons were calculated, can hide a weak charge-density wave.", "A transition temperature of zero means that none was found down to 0.1 K.", "It's in PBEsol since the DFT code's linear response in r²SCAN doesn't take spin–orbit coupling.", "The remaining notes are on the crystal's structure and ground state.", "r²SCAN puts grey tin, the reference for Sn, about 0.1 eV per atom too far below white tin, the metal (against the real difference in Mehl et al., arXiv:2010.07168). So a metal's formation energy can be about 0.1 eV too high for each Sn atom, as our fit to measured intermetallics also finds, with a wide scatter. That changes its energy above the hull only where elemental Sn is a competing phase."], "caution": "Some of these results are doubtful; see the notes after them.", "structure": {"origin_choice": 2, "cell": {"a": 4.801, "b": 6.005, "c": 5.219}, "sites": [["Ag", "2a", 0.25, 0.25, 0.1731], ["Ag", "4e", 0.25, 0.0004, 0.6623], ["Sn", "2b", 0.25, 0.75, 0.1679]], "relaxed_in": "r²SCAN", "starting_structure": "a measured one from the Crystallography Open Database"}, "values": {"electron_phonon_coupling_lambda": 0.31, "lambda_by_the_element_that_moves": {"Ag": 0.23, "Sn": 0.08}, "three_lowest_branches_share_of_lambda_percent": 23, "most_strongly_coupled_share_of_the_zone_that_gives_half_of_lambda_percent": 42, "superconducting_temperature_K": 0.0, "superconducting_temperature_at_other_mu_star_K": {"0.10": 0, "0.16": 0}, "superconducting_temperature_anisotropic_K": 0.0, "sommerfeld_coefficient_with_phonon_enhancement_mJ_per_K2_per_mol_of_formula_units": 3.3, "states_of_both_spins_at_fermi_level_per_eV_per_atom": 0.26, "plasma_energy_eV": 6.5, "root_mean_square_fermi_speed_1e6_m_per_s": 1.05, "coupling_weighted_logarithmic_mean_phonon_energy_meV": 9.5, "coupling_weighted_root_mean_square_phonon_energy_meV": 11, "lambda_times_mean_square_phonon_energy_meV2": 39, "phonon_energy_below_which_half_of_lambda_lies_meV": 9.6, "highest_phonon_energy_meV": 20}, "measured": ["Measured: superconducting temperature 1.36 K."], "ground_state": {"method": "r²SCAN", "program": "dft", "energy_above_hull_meV_per_atom": 19, "magnetic_order": "none"}, "notes_on_the_results": {"notes": ["The values aren't for the structure given, but for the one to which it relaxes again in PBEsol without spin–orbit coupling, where its volume is 3.4% smaller.", "With an eighth of the points on the mesh for the Fermi surface, λ comes out 5% higher. That is usually mostly the coarser mesh's own error, and no error bar. The full mesh's density of states is within 3% of the converged one. The phonons' own mesh wasn't refined. The phonons were calculated directly at only some of the wavevectors that would double the primitive cell, so an instability there could be missed. They are only interpolated at q = (0, 0.5, 0), q = (0, 0.5, 0.5), q = (0.5, 0.5, 0) and q = (0.5, 0.5, 0.5) in the reciprocal axes of the cell that is given."]}, "run_times": {"this_property": ["PBEsol single point, 2 runs (8 atoms): 8 s (72 k-points) and 8 s (588 k-points) on 4 vCPUs (AMD EPYC).", "PBEsol relaxation, 2 runs (8 atoms, 6 steps): 15 s (252 k-points) and 17 s (588 k-points) on 4 vCPUs (AMD EPYC 9R45).", "PBEsol+SOC DFPT electron–phonon coupling with its ground state, Boltzmann resistivity and Eliashberg equations (8 atoms, 216 k-points, 8-point q-mesh, 4,096-point fine k- and q-mesh): 94 min on 60 vCPUs (AMD EPYC).", "Together these used 94 vCPU-hours."]}}